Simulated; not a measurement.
{"formula": "Hf3RuCu2", "space_group": "P4/mmm", "property": "Mössbauer parameters", "of": {"nucleus": "99Ru"}, "method": {"name": "r²SCAN", "program": "dft", "known_error": "In our tests its isomer shifts missed 11 measured ones by 0.06 mm/s on average, of a range of 1.9."}, "notes": ["The parameters are for atoms at rest. Velocities are for the γ ray of 89.4 keV. The coupling is eQVzz, for the excited level's tabulated quadrupole moment Q of +231 mb (Stone, IAEA, INDC(NDS)-0833, 2021).", "The hyperfine field rests on the calculated magnetic order, leaves out its orbital and dipolar parts, which can be as large, and isn't given as a value. In our tests on two oxides, with parallel spins, it was 0.9 and 2.9 times the measured one.", "The isomer shift is against Ru metal, from the density at the nucleus by a straight line that is fitted to the measured shifts of 11 sites. Four of those are complex ions, which we calculated in salts of our own choice. We haven't compared this nucleus's calculated couplings with measured ones.", "Spin–orbit coupling is left out, which can move the gradients at and beside Hf. In our tests it moved some heavy elements' by next to nothing, and Bi's in Bi₂Se₃ by over half.", "The gradients are those of the magnetic state, whose order, uneven filling of the orbitals or slight distortion can give a site a gradient or an asymmetry that the structure's symmetry forbids.", "The remaining notes are on the crystal's structure and ground state.", "r²SCAN can give a metal moments that are too large, or that the real one lacks, and can choose the wrong order."], "caution": "Some of these results are doubtful; see the notes after them.", "values": {"sites": {"Ru": {"isomer_shift_mm_per_s": -0.01, "quadrupole_coupling_mm_per_s": -0.06, "Vzz_1e21_V_per_m2": -0.74, "asymmetry": 0, "Vzz_axis": "along c", "contact_hyperfine_field_T": null}}}, "structure": {"cell": {"a": 3.231, "c": 9.647}, "sites": [["Hf", "1a", 0, 0, 0], ["Hf", "2g", 0, 0, 0.3332], ["Ru", "1d", 0.5, 0.5, 0.5], ["Cu", "2h", 0.5, 0.5, 0.1688]], "relaxed_in": "r²SCAN", "starting_structure": "a calculated one from the Alexandria database"}, "ground_state": {"method": "r²SCAN", "program": "dft", "energy_above_hull_meV_per_atom": 62, "magnetic_order": "antiferromagnetic"}, "notes_on_the_results": {"notes": ["At Ru, a coarser mesh of k-points changes the quadrupole coupling by 0.01 mm/s.", "At Ru the calculation gives a contact hyperfine field of zero.", "By Löwdin's projections, Ru's d orbitals hold 7.41 electrons, and dxy + dx²−y² − (dxz + dyz)/2 − dz² is −0.02, with z along the axis of Vzz. These counts move charge from anions to cations, so they compare only between sites with like neighbours, and to about 0.03 electron. A positive imbalance makes Vzz more positive, but uneven p orbitals, which aren't counted, often outweigh it."]}, "run_times": {"this_property": ["r²SCAN single point with electric field gradients, 2 runs (12 atoms, spin-polarised): 81 s (484 k-points) and 91 s (968 k-points) on 16 vCPUs (Intel Xeon).", "r²SCAN single point (12 atoms, 484 k-points, spin-polarised): 57 s on 16 vCPUs (Intel Xeon).", "Together these used 61 vCPU-minutes."]}}